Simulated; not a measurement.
{"formula": "Hf3Co2Rh", "space_group": "P4/mmm", "property": "orbital make-up of the electronic states", "method": {"name": "r²SCAN, with Löwdin's projections of the states", "program": "our DFT code", "known_error": "In our tests on 61 crystals, our DFT code and VASP agreed within 0.05 eV on a centre and 1 point on a share nine times in ten, but another choice of orbitals often changes a share by 10 to 60% of itself, and typically moves a centre by 0.1 eV, or by 0.3 for an early metal's d and 0.7 for a metal's p."}, "notes": ["Our DFT code projects the states on free atoms' orbitals, made orthogonal by Löwdin's method, and our own script averages over energy, so counts and shares are approximate.", "A shell's centre is the mean energy of the middle 80% of its filled states, over all its element's atoms, and its marks are the means around their 10% and 90% points. Its count includes its share of the bonds, so a formally empty shell has one too.", "Energies are from the Fermi level, and states are counted down to −12 eV, or −17 for Hf 5d. A shell may have gaps between its marks, so its centre is a mean and needn't be a level. Weight in a distant band can pull a mark far out, and the centre too.", "Densities of states are of both spins, and are converged to about 5%, except beside narrow peaks and in dips. Those at the Fermi level are averaged over about 0.1 eV, so beside a steep edge they take in its tail.", "The rest of the states lies in shells that aren't named, such as most elements' outer s, or in no orbital, as between the atoms. Most metals' empty p shells aren't projected on, so their neighbours' counts and shares take in part of that weight.", "These states are calculated without spin–orbit coupling, which would split Hf 5d.", "The remaining notes are on the crystal's structure and ground state.", "r²SCAN puts the magnetic metals Cr, Fe and Co too low in energy beside many of their compounds, so one that has been made can seem unstable, most of all where that element is among its competing phases.", "r²SCAN can give a metal moments that are too large, or that the real one lacks, and can choose the wrong order."], "structure": {"cell": {"a": 3.209, "c": 9.545}, "sites": [["Hf", "1a", 0, 0, 0], ["Hf", "2g", 0, 0, 0.3278], ["Co", "2h", 0.5, 0.5, 0.167], ["Rh", "1d", 0.5, 0.5, 0.5]], "relaxed_in": "r²SCAN", "starting_structure": "a calculated one from the Alexandria database"}, "values": {"filled_shells": {"Hf 5d": {"electrons_per_atom": 3.1, "centre_eV": -2.84, "lower_mark_eV": -4.9, "upper_mark_eV": -0.7}, "Co 3d": {"electrons_per_atom": 7.7, "centre_eV": -2.65, "lower_mark_eV": -4.1, "upper_mark_eV": -1.5}, "Rh 4d": {"electrons_per_atom": 8.3, "centre_eV": -3.48, "lower_mark_eV": -4.9, "upper_mark_eV": -1.8}}, "states_at_the_fermi_level_per_eV_per_atom": 0.52, "mean_states_per_eV_per_atom_in_ranges_from_the_fermi_level": {"−1.5 to 0 eV": 0.5, "−0.3 to 0 eV": 0.47, "0 to 0.3 eV": 0.66, "0 to 1.5 eV": 0.93}, "shares_at_the_fermi_level_percent": {"Hf 5d": 58, "Rh 4d": 15, "Co 3d": 11, "the rest": 16}, "states_at_the_fermi_level_per_eV_per_atom_of_its_element": {"Hf 5d": 0.61, "Co 3d": 0.17, "Rh 4d": 0.47}}, "ground_state": {"method": "r²SCAN", "program": "our DFT code", "energy_above_hull_meV_per_atom": 18, "magnetic_order": "ferromagnetic"}, "notes_on_the_results": {"notes": ["Within 1.5 eV of the Fermi level the density of states, per eV and atom and averaged over about 0.1 eV, is highest (1.45) at the upper end of that range. Within 1.5 eV of the Fermi level it is lowest (0.37) at −0.70 eV."]}, "run_times": {"this_property": ["Our DFT code, r²SCAN single point with density of states (6 atoms, 484 k-points, 2,800-point k-mesh for the density of states, spin-polarised): 32 s on 16 vCPUs (AMD EPYC)."]}}